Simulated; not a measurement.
{"formula": "HgCd3S4", "space_group": "P-43m", "property": "effective masses", "method": {"name": "r²SCAN+rVV10 without spin–orbit coupling or phonons, as the bare bands' conductivity masses, averaged over each edge's carriers at 300 K", "program": "The DFT code and BoltzTraP2 26.3.1", "known_error": "In our tests against HSE06 with spin–orbit coupling, r²SCAN's mean masses were 8% off for the electrons of 12 semiconductors and 13% off for the holes of nine, which were mostly too light."}, "notes": ["The distance to the next band is the least at one k-point, among the states within 0.1 eV of the edge.", "The remaining notes are on the crystal's structure and ground state.", "Without spin–orbit coupling, a narrow gap in r²SCAN+rVV10 of a compound of Sb, Te, Hg or Tl can be too wide as well as too narrow."], "values": {"electron_mass_mₑ": 0.13, "electron_density_of_states_mass_mₑ": 0.12, "effective_density_of_conduction_states_at_300_K_per_cm3": 1.1e+18, "conduction_bottom_at": "Γ", "distance_to_the_next_conduction_band_eV": 2.64, "hole_mass_mₑ": 0.82, "hole_density_of_states_mass_mₑ": 2.2, "effective_density_of_valence_states_at_300_K_per_cm3": 8.2e+19, "valence_top_at": "Γ", "distance_to_the_next_valence_band_eV": 0.0}, "structure": {"cell": {"a": 5.862}, "sites": [["Hg", "1a", 0, 0, 0], ["Cd", "3c", 0, 0.5, 0.5], ["S", "4e", 0.2518, 0.2518, 0.2518]], "relaxed_in": "r²SCAN+rVV10", "starting_structure": "a calculated one from the Alexandria database"}, "ground_state": {"method": "r²SCAN+rVV10", "program": "dft", "energy_above_hull_meV_per_atom": 15, "magnetic_order": "none"}, "notes_on_the_results": {"notes": ["Three bands meet at the valence top."]}, "run_times": {"this_property": ["r²SCAN+rVV10 single point with band energies, 2 runs (8 atoms, 54 k-points): 15 s (bands at 19 k-points) and 20 s (bands at 71 k-points) on 4 vCPUs.", "r²SCAN+rVV10 single point with band energies, 4 runs (8 atoms, 54 k-points): from 6 s (bands at 132 k-points) to 24 s (bands at 320 k-points) on 16 vCPUs (AMD EPYC), summing to 56 s.", "BoltzTraP2, band interpolation and Boltzmann transport (8 atoms, 4 bands, 361 irreducible k-points): 7 s on 4 vCPUs (Intel Xeon).", "Together these used 18 vCPU-minutes."]}}